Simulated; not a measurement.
{"formula": "Ho3Ir3Ga8", "space_group": "Immm", "property": "relaxed structure and formation energy", "method": {"name": "r²SCAN", "program": "our DFT code", "known_error": "On compounds of trivalent lanthanides with 4f in the core in our tests, it missed measured volumes by 1.5% and five formation enthalpies by 0.1 eV per atom on average. Its competing phases and elements may have used any of our builds. Put on one zero, their energies agreed within 0.13 meV per atom in nine of ten, but about one magnetic run in fifty ended in another state."}, "notes": ["A learned potential took the relaxation's first steps, and DFT finished it. No distortion of lower symmetry was looked for, except any that an order of spins or orbitals brings, so the crystal may be unstable against one.", "The values with spin–orbit coupling rest on a further run, with no atom moved. All the others leave it out. The coupling's change in the states at the Fermi level is from a coarse mesh of k-points, which in our tests left it up to 0.06 per eV per atom off.", "The hull is built from a list of measured and predicted phases of these elements, in the same method. Most of those were relaxed by a learned potential and then loosely by DFT, which in a few left the potential's cell as it was.", "The states at the Fermi level are averaged over about 0.1 eV.", "A label such as Ho1 counts that element's sites, in the structure's order.", "Our list of phases has no other structure of this formula, so none was compared.", "Ho is calculated as trivalent, with its 4f electrons held in the core, so their moment and levels are left out. Its PAW file is pslibrary's, regenerated with an added f projector that was set by agreement with VASP.", "Holding 4f in the core leaves false steps in formation energy from one lanthanide to the next. The energy above the hull mostly cancels these steps. A frozen 4f shell overstates the lanthanides' contraction.", "Its values with spin–orbit coupling are our DFT code's without it, plus the changes that VASP finds in r²SCAN, since our DFT code can't add it with our PAW files that hold 4f electrons in the core."], "values": {"formation_energy_eV_per_atom": -0.747, "energy_above_hull_meV_per_atom": 60, "band_gap_eV": 0.0, "states_at_fermi_level_per_eV_per_atom": 0.43, "unenhanced_sommerfeld_coefficient_mJ_per_K2_per_mol_of_atoms": 1.01, "density_g_per_cm3": 10.91, "volume_Å3_per_atom": 17.71, "magnetic_order_without_4f_moments": "none", "formation_energy_with_spin_orbit_eV_per_atom": -0.745, "band_gap_with_spin_orbit_eV": 0.0, "states_at_fermi_level_with_spin_orbit_per_eV_per_atom": 0.43, "dimensions_of_bonding": 3, "is_polar": false, "nearest_neighbours_Å": {"Ga–Ga": 2.52, "Ir–Ga": 2.54, "Ho–Ir": 2.93, "Ho–Ga": 3.01}, "neighbours": {"Ho1": "12 Ga (4 at 3.15 and 8 at 3.20 Å) and 4 Ir at 3.41 Å", "Ho2": "4 Ir (2 at 2.93 and 2 at 2.99 Å) and 8 Ga (4 at 3.01 and 4 at 3.13 Å)", "Ir1": "4 Ga at 2.59 Å, 4 Ho at 2.93 Å and 4 Ir at 3.00 Å [distorted cuboctahedron]", "Ir2": "6 Ga (2 at 2.54 and 4 at 2.57 Å), 4 Ho (2 at 2.99 and 2 at 3.41 Å) and 2 Ir at 3.00 Å", "Ga1": "3 Ir (2 at 2.57 and 1 at 2.59 Å), 3 Ga (2 at 2.63 and 1 at 2.66 Å) and 3 Ho (2 at 3.01 and 1 at 3.15 Å) [1 more Ga at 3.03 Å]", "Ga2": "4 Ga (1 at 2.52, 2 at 2.63 and 1 at 2.66 Å), 1 Ir at 2.54 Å and 4 Ho (2 at 3.13 and 2 at 3.20 Å)"}, "lowest_mixture_of_other_formulas": [{"formula": "Ho2Ir3Ga9", "space_group": "Cmcm", "share_of_atoms": 0.625, "formation_energy_eV_per_atom": -0.739, "structure_is_from": "the Materials Project"}, {"formula": "Ho6Ir5Ga7", "space_group": "P6_3/mcm", "share_of_atoms": 0.232, "formation_energy_eV_per_atom": -0.961, "structure_is_by_analogy": true}, {"formula": "Ho3IrGa5", "space_group": "P-62m", "share_of_atoms": 0.143, "formation_energy_eV_per_atom": -0.854, "structure_is_by_analogy": true}], "energy_above_that_mixture_meV_per_atom": 60}, "structure": {"cell": {"a": 4.157, "b": 9.734, "c": 12.258}, "sites": [["Ho", "2a", 0, 0, 0], ["Ho", "4i", 0, 0, 0.3312], ["Ir", "2d", 0.5, 0, 0.5], ["Ir", "4h", 0, 0.2222, 0.5], ["Ga", "8l", 0, 0.2843, 0.1234], ["Ga", "8l", 0, 0.3707, 0.3296]], "relaxed_in": "r²SCAN", "before_relaxation": {"source": "a calculated one from the Materials Project", "space_group": "Immm", "cell": {"a": 4.194, "b": 9.904, "c": 12.225}, "sites": [["Ho", "2a", 0, 0, 0], ["Ho", "4i", 0, 0, 0.3278], ["Ir", "2d", 0.5, 0, 0.5], ["Ir", "4h", 0, 0.2139, 0.5], ["Ga", "8l", 0, 0.2872, 0.1254], ["Ga", "8l", 0, 0.3718, 0.335]]}}, "notes_on_the_results": {"notes": ["The formation energy is relative to hcp Ho (taken without spin, though weak 5d moments would lower that metal by about 20 meV per atom in r²SCAN with 4f frozen), fcc Ir and α-Ga.", "The relaxed crystal is itself among the listed phases, one from the Materials Project, and the Materials Project or the COD lists a sample in its space group.", "No lower state came from starting with parallel or opposed spins."]}, "run_times": {"relaxation_and_ground_state": ["The learned potential PET-OMat, first guess at the structure, which DFT may not use (14 atoms): 10 s on 4 vCPUs (AMD EPYC).", "Our DFT code, r²SCAN single point (14 atoms, 40 k-points, spin-polarised): 18 s on 4 vCPUs (AMD EPYC).", "Our DFT code, r²SCAN relaxation (14 atoms, 160 k-points, 6 steps): 17 s on 16 vCPUs (AMD EPYC).", "Our DFT code, r²SCAN single point, 7 runs (14 atoms, light settings): from 14 s (135 k-points) to 30 s (135 k-points, spin-polarised) on 4 vCPUs (AMD EPYC), summing to 2.6 min.", "Our DFT code, r²SCAN single point, 5 runs: from 13 s (14 atoms, 375 k-points) to 39 s (28 atoms, 80 k-points, spin-polarised, light settings) on 16 vCPUs (AMD EPYC), summing to 2.1 min.", "Our DFT code, r²SCAN single point with band energies (14 atoms, 192 k-points, bands at 166 k-points): 21 s on 16 vCPUs (AMD EPYC)."]}}